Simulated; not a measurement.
{"formula": "Mg3(PO4)2", "space_group": "P2_1/c", "property": "spin–orbit splittings at the band edges", "method": {"name": "r²SCAN with spin–orbit coupling", "program": "dft", "known_error": "In our tests on 11 semiconductors with no atom heavier than tellurium, r²SCAN's split-off energies were typically 5% under the measured ones (in Carrier and Wei, arXiv:cond-mat/0403409), while its gaps are usually too narrow, and its spin splittings have had only one test against measurement (Sakano et al., arXiv:1205.3005)."}, "notes": ["The bands, and so the gap, were made self-consistent with spin–orbit coupling, with no atom moved.", "The crystal has an inversion, which with time reversal keeps every level twofold, so no band's spins are split.", "Coordinates of k are in the reciprocal axes of the conventional cell.", "The remaining notes are on the crystal's structure and ground state.", "A crystal with this formula and space group has been made, but this one began from another, predicted structure, and needn't have the same arrangement of atoms.", "The gap in r²SCAN is typically 20 to 30% too narrow, by our tests."], "caution": "The crystal's structure or ground state is in some doubt; see the notes after the results.", "values": {"r²SCAN_gap_without_the_coupling_eV": 5.94, "r²SCAN_gap_with_the_coupling_eV": 5.94, "valence_top_at": "zone-boundary point k = (0.5, 0, 0)", "conduction_bottom_at": "Γ", "valence_spin_splitting_meV": 0, "valence_spin_splitting_coefficient_α_eV_Å": 0, "conduction_spin_splitting_meV": 0, "conduction_spin_splitting_coefficient_α_eV_Å": 0}, "structure": {"cell": {"a": 5.545, "b": 9.137, "c": 5.7, "beta": 106.91}, "sites": [["Mg", "2a", 0, 0, 0], ["Mg", "4e", 0.3539, 0.1408, 0.6004], ["P", "4e", 0.2275, 0.6413, 0.0692], ["O", "4e", 0.0082, 0.2379, 0.497], ["O", "4e", 0.2343, 0.5308, 0.2766], ["O", "4e", 0.2558, 0.5418, 0.8536], ["O", "4e", 0.4721, 0.7317, 0.1308]], "relaxed_in": "r²SCAN", "starting_structure": "a calculated one from the Alexandria database"}, "ground_state": {"method": "r²SCAN", "program": "dft", "energy_above_hull_meV_per_atom": 53, "magnetic_order": "none"}, "notes_on_the_results": {"notes": ["Without the coupling, neither edge is a threefold level that lies clear of the other bands, so no split-off energy is given.", "The remaining notes are on the crystal's structure and ground state.", "The crystal lies 53 meV per atom above another structure of this formula, a measured one (COD 2017953) in space group P2_1/c too but with its atoms arranged differently."]}, "run_times": {"this_property": ["r²SCAN+SOC single point with band energies (26 atoms, 32 k-points, with a search for the band edges over many further k-points): 24 s on 16 vCPUs (Intel Xeon)."]}}